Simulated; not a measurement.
{"formula": "Ca2Cu3", "space_group": "Immm", "property": "plasma frequency and Fermi velocity", "method": {"name": "r²SCAN", "program": "The DFT code and BoltzTraP2 26.3.1", "known_error": "In our tests on 28 metals, its plasma frequencies missed the measured ones by 13% in the median and were mostly too high, most of all in the magnets Fe and FeSn, at 1.7 and 2.6 times the measured."}, "notes": ["BoltzTraP2 interpolated the bands from 6717 irreducible k-points. The sums over the Fermi surface are at 300 K, without spin–orbit coupling. The plasma frequency is Drude's, unscreened. All electrons are taken to have one mean free path λ, which isn't calculated. Correlations that make electrons heavier are left out."], "values": {"plasma_frequency_eV": 4.85, "rms_fermi_velocity_1e5_m_per_s": 6.13, "resistivity_times_mean_free_path_1e-16_ohm_m2": 13.6, "lowest_plasma_frequency_eV": 3.9, "highest_plasma_frequency_eV": 5.66, "resistivity_times_mean_free_path_along_best_axis_1e-16_ohm_m2": 10.7, "resistivity_times_mean_free_path_along_worst_axis_1e-16_ohm_m2": 18.8}, "structure": {"cell": {"a": 4.337, "b": 5.055, "c": 9.033}, "sites": [["Ca", "4i", 0, 0, 0.3086], ["Cu", "2b", 0, 0.5, 0.5], ["Cu", "4g", 0, 0.247, 0]], "relaxed_in": "r²SCAN", "starting_structure": "a calculated one from the Alexandria database"}, "ground_state": {"method": "r²SCAN", "program": "dft", "energy_above_hull_meV_per_atom": 6, "magnetic_order": "none"}, "notes_on_the_results": {"notes": ["The plasma frequency is 5.66 eV along a, 4.84 along b and 3.90 along c, with a root mean square of 4.85. On their own k-mesh, these sums have 0.48 states per eV and atom at the Fermi level.", "The resistivity times λ is 10.7 × 10⁻¹⁶ Ω m² along a, 13.4 along b and 18.8 along c, with a harmonic mean of 13.6."]}, "run_times": {"this_property": ["r²SCAN single point with band energies, 6 runs (5 atoms, 576 k-points): from 17 s (bands at 130 k-points) to 25 s (bands at 320 k-points) on 4 vCPUs (AMD EPYC), summing to 2.1 min.", "r²SCAN single point with band energies, 7 runs (5 atoms, 576 k-points): from 7 s (bands at 903 k-points) to 18 s (bands at 1,679 k-points) on 16 vCPUs (AMD EPYC), summing to 92 s.", "BoltzTraP2, band interpolation and Boltzmann transport, 4 runs (5 atoms, 5 bands): from 7 s (130 irreducible k-points) to 34 s (2,293 irreducible k-points) on 4 vCPUs (AMD EPYC), summing to 60 s.", "BoltzTraP2, band interpolation and Boltzmann transport (5 atoms, 5 bands, 6,717 irreducible k-points): 2.4 min on 32 vCPUs (Intel Xeon).", "Together these used 1.9 vCPU-hours."]}}